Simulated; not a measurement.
{"formula": "Zn4Ta2O9", "space_group": "P-1", "property": "spin–orbit splittings at the band edges", "method": {"name": "r²SCAN with spin–orbit coupling", "program": "dft", "known_error": "In our tests on 11 semiconductors with no atom heavier than tellurium, r²SCAN's split-off energies were typically 5% under the measured ones (in Carrier and Wei, arXiv:cond-mat/0403409), while its gaps are usually too narrow, and its spin splittings have had only one test against measurement (Sakano et al., arXiv:1205.3005)."}, "notes": ["The bands, and so the gap, were made self-consistent with spin–orbit coupling, with no atom moved.", "The crystal has an inversion, which with time reversal keeps every level twofold, so no band's spins are split.", "Coordinates of k are in the reciprocal axes of the conventional cell.", "The remaining notes are on the crystal's structure and ground state.", "In a wide-gap oxide of Ti, V, Nb, Ta, Mo or W, the gap in r²SCAN is typically 0 to 15% below the measured edge of absorption, by our tests."], "values": {"r²SCAN_gap_without_the_coupling_eV": 3.53, "r²SCAN_gap_with_the_coupling_eV": 3.49, "valence_top_at": "zone-boundary point k = (0, 0.5, 0.5)", "conduction_bottom_at": "zone-boundary point k = (0.5, 0, 0)", "valence_spin_splitting_meV": 0, "valence_spin_splitting_coefficient_α_eV_Å": 0, "conduction_spin_splitting_meV": 0, "conduction_spin_splitting_coefficient_α_eV_Å": 0}, "structure": {"cell": {"a": 8.735, "b": 8.805, "c": 10.367, "alpha": 87.17, "beta": 87.34, "gamma": 61.31}, "sites": [["Zn", "2i", 0.0068, 0.258, 0.2308], ["Zn", "2i", 0.04, 0.3441, 0.5664], ["Zn", "2i", 0.1028, 0.561, 0.0585], ["Zn", "2i", 0.2215, 0.8006, 0.2571], ["Zn", "2i", 0.3283, 0.5955, 0.5453], ["Zn", "2i", 0.3394, 0.0641, 0.0695], ["Zn", "2i", 0.3611, 0.6738, 0.9613], ["Zn", "2i", 0.4283, 0.8951, 0.4522], ["Ta", "1a", 0, 0, 0], ["Ta", "1b", 0, 0, 0.5], ["Ta", "2i", 0.3068, 0.002, 0.7423], ["Ta", "2i", 0.3251, 0.3538, 0.2969], ["Ta", "2i", 0.3328, 0.3532, 0.8009], ["O", "2i", 0.0898, 0.0483, 0.3373], ["O", "2i", 0.0926, 0.7593, 0.9417], ["O", "2i", 0.0969, 0.056, 0.8372], ["O", "2i", 0.1166, 0.7537, 0.446], ["O", "2i", 0.1267, 0.4128, 0.9074], ["O", "2i", 0.1259, 0.4076, 0.4061], ["O", "2i", 0.218, 0.5631, 0.701], ["O", "2i", 0.2233, 0.9527, 0.5829], ["O", "2i", 0.2228, 0.2639, 0.1712], ["O", "2i", 0.2303, 0.9139, 0.078], ["O", "2i", 0.2378, 0.572, 0.2019], ["O", "2i", 0.2407, 0.2351, 0.6728], ["O", "2i", 0.4099, 0.0869, 0.8798], ["O", "2i", 0.4364, 0.4216, 0.9253], ["O", "2i", 0.442, 0.7668, 0.813], ["O", "2i", 0.4527, 0.4008, 0.4247], ["O", "2i", 0.4542, 0.7534, 0.3108], ["O", "2i", 0.4631, 0.0924, 0.3756]], "relaxed_in": "r²SCAN", "starting_structure": "a calculated one from the Materials Project"}, "ground_state": {"method": "r²SCAN", "program": "dft", "energy_above_hull_meV_per_atom": 29, "magnetic_order": "none"}, "notes_on_the_results": {"notes": ["Without the coupling, neither edge is a threefold level that lies clear of the other bands, so no split-off energy is given."]}, "run_times": {"this_property": ["r²SCAN+SOC single point with band energies (60 atoms, 18 k-points, with a search for the band edges over many further k-points): 91 s on 16 vCPUs (AMD EPYC)."]}}